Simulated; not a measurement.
{"formula": "Y6MgSi2S14", "space_group": "P3", "property": "elastic stiffness", "method": {"name": "r²SCAN, from the stresses under strains of about 1% with the atoms relaxed, at 0 K", "program": "dft", "known_error": "In our tests of r²SCAN on semiconductors and insulators without moments, the bulk modulus was typically 6% from the measured one (167 crystals), and the shear modulus 4%, mostly too high (57)."}, "notes": ["The constants are the independent ones, in Voigt's notation, with x along a and y in the plane of a and b.", "The first three moduli are a polycrystal's, as Hill's means of Reuss's and Voigt's bounds, and they give the sound speeds and the Debye temperature. The hydrostatic bulk modulus is a single crystal's, in the limit of zero pressure. The minimum conductivity is Cahill's estimate of what vibrations alone would carry in the same solid fully disordered, at high temperature, and isn't the crystal's.", "An elastically stable crystal can still have unstable vibrations.", "The remaining notes are on the crystal's structure and ground state.", "The gap in r²SCAN is typically 20 to 30% too narrow, by our tests."], "values": {"bulk_modulus_GPa": 72.3, "shear_modulus_GPa": 37.0, "young_modulus_GPa": 94.7, "poisson_ratio": 0.28, "elastically_stable": true, "elastic_constants_GPa": {"C11": 127, "C12": 40.9, "C13": 57.6, "C33": 89.3, "C44": 45.3, "C14": 1.9, "C15": -1.5}, "density_g_per_cm3": 3.68, "hydrostatic_bulk_modulus_GPa": 71.9, "bulk_modulus_bounds_GPa": [71.9, 72.7], "shear_modulus_bounds_GPa": [34.8, 39.1], "universal_anisotropy_index": 0.63, "bulk_over_shear_modulus": 1.96, "young_moduli_along_x_y_z_GPa": [89.0, 89.0, 49.7], "linear_compressibilities_along_x_y_z_per_TPa": [3.81, 3.81, 6.28], "longitudinal_sound_speed_km_per_s": 5.74, "transverse_sound_speed_km_per_s": 3.17, "mean_sound_speed_km_per_s": 3.53, "debye_temperature_K": 382, "minimum_lattice_thermal_conductivity_W_per_m_K": 0.89}, "measured": ["Measured on MgY6Si2S14 (hexagonal, P63): density 3.745 g/cm³ (single crystal, calculated from X-ray cell)."], "structure": {"cell": {"a": 9.882, "c": 5.663}, "sites": [["Y", "3d", 0.1291, 0.3574, 0], ["Y", "3d", 0.3589, 0.2297, 0.5063], ["Mg", "1a", 0, 0, 0.282], ["Si", "1b", "1/3", "2/3", 0.4109], ["Si", "1c", "2/3", "1/3", 0.9195], ["S", "1b", "1/3", "2/3", 0.7812], ["S", "1c", "2/3", "1/3", 0.2891], ["S", "3d", 0.0905, 0.2504, 0.5258], ["S", "3d", 0.107, 0.5846, 0.2632], ["S", "3d", 0.2502, 0.1575, 0.0425], ["S", "3d", 0.5222, 0.1073, 0.77]], "relaxed_in": "r²SCAN", "starting_structure": "a calculated one from the Materials Project"}, "ground_state": {"method": "r²SCAN", "program": "dft", "energy_above_hull_meV_per_atom": 0, "magnetic_order": "none"}, "run_times": {"this_property": ["r²SCAN relaxation in a fixed cell for the elastic constants, 4 runs (23 atoms, 36 k-points): from 13 s (4 steps) to 46 s (5 steps) on 16 vCPUs (AMD EPYC), summing to 2.2 min.", "r²SCAN relaxation in a fixed cell for the elastic constants (23 atoms, 36 k-points, 5 steps): 4 s on one H100 GPU.", "Together these used 35 vCPU-minutes and 4 s of an H100."]}}